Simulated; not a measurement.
{"formula": "ScN", "space_group": "Fm-3m", "property": "point defect", "of": {"defect": "P on N's site"}, "method": {"name": "r²SCAN supercell at one k-point, searched from several starting structures in PBEsol, corrected for its size, and set against HSE06's band edges, with the energies of the states that are stable or nearly so from a larger supercell of 128 atoms", "program": "VASP 6.6.1, with our DFT code for the band edges and the permittivity, and pydefect 0.10.1 for the correction", "known_error": "This sort of defect wasn't checked systematically, but donors' levels deeper than 0.1 eV were 0.4 eV from measured ones on average, and anion vacancies' 0.6 eV; formation energies were 0.5 eV off for Schottky and Frenkel pairs, nearly all in halides, and a like calculation of neutral oxygen vacancies was 0.8 eV off; those tests had no larger supercell."}, "notes": ["N₂ is taken as no richer than at 1000 K and 1 bar, and all else is at 0 K.", "An electron that might trap itself beside it wasn't sought. Only the nearest neighbours are listed, so longer bonds may be left out."], "caution": "Some of these results are doubtful; see the notes after them.", "values": {"host_band_gap_eV": 0.92, "stable_charges": [0], "transition_levels": [], "formation_energy_with_fermi_level_at_valence_band_top_eV": {"0": 2.87}, "formation_energy_with_fermi_level_in_mid_gap_eV": 2.87, "growth_for_these_energies": {"favours_the_defect": "most", "chemical_potentials_from_elements_at_0_K_eV": {"P": -3.03, "N": -4.01}, "in_equilibrium_with": ["solid ScP from the Materials Project"]}}, "structure": {"cell": {"a": 4.498}, "sites": [["Sc", "4a", 0, 0, 0], ["N", "4b", 0.5, 0.5, 0.5]], "relaxed_in": "r²SCAN", "starting_structure": "a measured one from the Crystallography Open Database"}, "ground_state": {"method": "r²SCAN", "program": "our DFT code", "energy_above_hull_meV_per_atom": 0, "magnetic_order": "none"}, "notes_on_the_results": {"notes": ["Charges from +2 to −2 were calculated, in a supercell of 54 atoms whose images lie 9.5 Å apart. There, at one mean-value k-point, away from Γ, VASP relaxed 13 defect structures with PBEsol, and then, with r²SCAN, the best at each charge that the defect held. A relaxation stops, often at its first step in the second functional, once it is predicted to gain under 4 meV more in the first or 8 meV in the second, and that gain is counted. One that runs out of steps may have up to 50 meV left. The size correction (after Kumagai and Oba) uses a static permittivity of 50.", "Aligned by the mean electrostatic potential, HSE06's valence-band top lies 0.38 eV below r²SCAN's, and its conduction-band bottom 0.22 eV above r²SCAN's, whose gap is 0.32 eV with the supercell's settings. Unless it is said below, a deep level stays put while those edges move, so its depth changes by that edge's shift.", "With r²SCAN, VASP also relaxed the states that are stable or nearly so in a larger supercell, of 128 atoms whose images lie 12.7 Å apart, and corrected them likewise. That changed their energies by −0.06 eV at 0. The results include those changes, while the structures and any other state's energy are the first cell's. Counting from the valence-band top, the first cell alone gave no level in the gap.", "The defect is neutral at every Fermi level, with no level in the gap.", "At a charge of 0, it has 6 Sc at 2.39 Å, where N had 6 Sc at 2.25 Å.", "With the Fermi level at the valence-band top, the formation energy is 4.80 eV at a charge of +2. By these runs that charge is never stable, and in a larger cell the defect may not keep it.", "The remaining notes are on the crystal's structure and ground state.", "In r²SCAN, a gap as narrow as this crystal's is often half the real one, or less."]}, "run_times": {"this_property": ["Our DFT code, r²SCAN single point (2 atoms, 7×7×7 k-mesh): 4 s on 4 vCPUs (AMD EPYC).", "Our DFT code, HSE06 single point with band energies (2 atoms, 9×9×9 k-mesh, bands at 1 k-point): 7 s on 16 vCPUs (AMD EPYC).", "Our DFT code, r²SCAN single point with band energies (2 atoms, 9×9×9 k-mesh, bands at 4 k-points): 3 s on 4 vCPUs (AMD EPYC).", "Our DFT code, r²SCAN DFPT Γ-point phonons, permittivity and Born charges with their ground state (2 atoms, 10×10×10 k-mesh, 14×14×14 k-mesh for the density and further k-points of its own for the field's response): 13 s on 4 vCPUs (AMD EPYC).", "pydefect, finite-size charge corrections, 13 runs: 2 to 4 s each on 4 vCPUs (AMD EPYC), summing to 30 s.", "Its runs, timed or not, include those on the perfect crystal, and any on an element, but not those behind its hull of competing phases."]}}